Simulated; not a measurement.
{"formula": "Y2Rh2Ga", "space_group": "Immm", "property": "orbital make-up of the electronic states", "method": {"name": "r²SCAN, with Löwdin's projections of the states", "program": "our DFT code", "known_error": "In our tests on 61 crystals, our DFT code and VASP agreed within 0.05 eV on a centre and 1 point on a share nine times in ten, but another choice of orbitals often changes a share by 10 to 60% of itself, and typically moves a centre by 0.1 eV, or by 0.3 for an early metal's d and 0.7 for a metal's p."}, "notes": ["Our DFT code projects the states on free atoms' orbitals, made orthogonal by Löwdin's method, and our own script averages over energy, so counts and shares are approximate.", "A shell's centre is the mean energy of the middle 80% of its filled states, over all its element's atoms, and its marks are the means around their 10% and 90% points. Its count includes its share of the bonds, so a formally empty shell has one too.", "Energies are from the Fermi level, and states are counted down to −12 eV, or −17 for Y 4d, Ga 4s and Ga 4p. A shell may have gaps between its marks, so its centre is a mean and needn't be a level. Weight in a distant band can pull a mark far out, and the centre too.", "Densities of states are of both spins, and are converged to about 5%, except beside narrow peaks and in dips. Those at the Fermi level are averaged over about 0.1 eV, so beside a steep edge they take in its tail.", "The rest of the states lies in shells that aren't named, such as most elements' outer s, or in no orbital, as between the atoms. Most metals' empty p shells aren't projected on, so their neighbours' counts and shares take in part of that weight.", "The d shell of Y is wide enough to take in part of the neighbours' states, so its weight in the filled states and at the Fermi level can be too high."], "values": {"filled_shells": {"Y 4d": {"electrons_per_atom": 1.9, "centre_eV": -2.44, "lower_mark_eV": -5.0, "upper_mark_eV": -0.4}, "Rh 4d": {"electrons_per_atom": 8.4, "centre_eV": -2.57, "lower_mark_eV": -3.8, "upper_mark_eV": -1.3}, "Ga 4s": {"electrons_per_atom": 1.2, "centre_eV": -7.07, "lower_mark_eV": -7.9, "upper_mark_eV": -2.6}, "Ga 4p": {"electrons_per_atom": 2.2, "centre_eV": -3.01, "lower_mark_eV": -4.5, "upper_mark_eV": -0.5}}, "states_at_the_fermi_level_per_eV_per_atom": 0.5, "mean_states_per_eV_per_atom_in_ranges_from_the_fermi_level": {"−1.5 to 0 eV": 0.61, "−0.3 to 0 eV": 0.48, "0 to 0.3 eV": 0.6, "0 to 1.5 eV": 0.7}, "shares_at_the_fermi_level_percent": {"Y 4d": 39, "Rh 4d": 26, "Ga 4p": 22, "Ga 4s": 2, "the rest": 11}, "states_at_the_fermi_level_per_eV_per_atom_of_its_element": {"Y 4d": 0.49, "Rh 4d": 0.33, "Ga 4s": 0.037, "Ga 4p": 0.54}}, "structure": {"cell": {"a": 4.128, "b": 5.803, "c": 8.324}, "sites": [["Y", "4i", 0, 0, 0.2992], ["Rh", "4g", 0, 0.2577, 0], ["Ga", "2b", 0, 0.5, 0.5]], "relaxed_in": "r²SCAN", "starting_structure": "a calculated one, made by putting other elements into a structure from the Materials Project or the Crystallography Open Database and relaxing it with the learned potential PET-OMat"}, "ground_state": {"method": "r²SCAN", "program": "our DFT code", "energy_above_hull_meV_per_atom": 0, "magnetic_order": "none"}, "notes_on_the_results": {"notes": ["Within 1.5 eV of the Fermi level the density of states, per eV and atom and averaged over about 0.1 eV, is highest (0.99) at −1.30 eV. Within 1.5 eV of the Fermi level it is lowest (0.48) at −0.30 eV."]}, "run_times": {"this_property": ["Our DFT code, r²SCAN single point with density of states (5 atoms, 11×11×11 k-mesh, 20×20×20 k-mesh for the density of states): 30 s on 16 vCPUs (AMD EPYC)."]}}